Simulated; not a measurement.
{"formula": "VFe14Al", "space_group": "Cmmm", "property": "magnetic ground state among collinear orders", "method": {"name": "r²SCAN", "program": "dft", "known_error": "On metals of V to Ni other than oxides and halides in our tests, it told rightly whether a magnet has a net moment or is an antiferromagnet in 82 of 96, made strong magnets' net moments 14% too large on average, and gave moments to 13 of 22 that have no magnetic order. Its competing phases and elements may have used any of our builds. Put on one zero, their energies agreed within 0.13 meV per atom in nine of ten, but about one magnetic run in fifty ended in another state."}, "notes": ["The moments are spins alone, and a site's is that within a sphere whose radius is about 0.4 of its atom's shortest bond.", "A label such as Fe1 counts that element's sites, in the structure's order.", "Moments that are too large can reverse the polarisation's sign, as they do in iron.", "r²SCAN puts the magnetic metals Cr, Fe and Co too low in energy beside many of their compounds, so one that has been made can seem unstable, most of all where that element is among its competing phases.", "In our tests r²SCAN made most magnetic metals' net moments too large, a few by over half. A weak moment can be several times too large, and even a large one may not be real."], "caution": "Some of these results are doubtful; see the notes after them.", "values": {"magnetic_order": "ferrimagnetic", "kind_of_order_is_decided_in_this_method": true, "net_moment_μB_per_formula_unit": 33.67, "magnetisation_T": 2.06, "site_moments_μB": {"V": -1.76, "Fe1": 2.83, "Fe2": 2.73, "Fe3": 2.54, "Fe4": 2.79, "Fe5": 2.73, "Fe6": 2.68, "Al": -0.11}, "spin_polarisation_at_fermi_level_percent": -23, "list_of_orders": [{"order": "the ground state's order (spins opposed in none of the Fe2–Fe6 pairs at 2.45 Å, none of the Fe1–Fe6 pairs at 2.48 Å, none of the Fe3–Fe5 pairs at 2.48 Å, all of the Fe3–V pairs at 2.49 Å and none of the Fe1–Fe4 pairs at 2.49 Å)", "energy_meV_per_magnetic_atom": 0}, {"order": "spins opposed in none of the Fe2–Fe6 pairs at 2.45 Å, none of the Fe1–Fe6 pairs at 2.48 Å, half of the Fe3–Fe5 pairs at 2.48 Å, half of the Fe3–V pairs at 2.49 Å and none of the Fe1–Fe4 pairs at 2.49 Å", "energy_meV_per_magnetic_atom": 72}, {"order": "spins opposed in all of the Fe2–Fe6 pairs at 2.45 Å, none of the Fe1–Fe6 pairs at 2.48 Å, none of the Fe3–Fe5 pairs at 2.48 Å, all of the Fe3–V pairs at 2.49 Å and none of the Fe1–Fe4 pairs at 2.49 Å", "energy_meV_per_magnetic_atom": 97}]}, "structure": {"cell": {"a": 5.844, "b": 8.076, "c": 8.076}, "sites": [["V", "2a", 0, 0, 0], ["Fe", "2c", 0.5, 0, 0.5], ["Fe", "2d", 0, 0, 0.5], ["Fe", "4e", 0.25, 0.25, 0], ["Fe", "4f", 0.25, 0.25, 0.5], ["Fe", "8n", 0, 0.254, 0.2489], ["Fe", "8o", 0.2456, 0, 0.2543], ["Al", "2b", 0.5, 0, 0]], "relaxed_in": "r²SCAN", "starting_structure": "a calculated one from the Alexandria database"}, "ground_state": {"method": "r²SCAN", "program": "dft", "energy_above_hull_meV_per_atom": 16}, "notes_on_the_results": {"notes": ["By their coarse meshes of k-points, the list's energies can be several meV off.", "The polarisation is averaged over about 0.1 eV, and is negative since it favours the minority spin.", "Spins are parallel out to 2.45 Å, and opposed in all of the Fe3–V pairs at 2.49 Å and in none of the Fe4–Fe5 pairs at 2.50 Å.", "This is the lowest state found from 89 collinear starts. The list's distances and energies, per V or Fe atom, are from rougher runs with fewer k-points, on the structure relaxed from parallel spins. Some spins of a parallel start turned over by themselves, so there is no relaxed parallel state to compare with. The list leaves out further states, from +104 up."]}}